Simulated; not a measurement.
{"reaction": "RuHF2 → RuF + HF", "what": "Reductive elimination of H–F from difluorohydridoruthenium, in the gas", "about": "Each species is calculated as one uncharged molecule in vacuum, in its lowest form found, whatever its form in a real solid, liquid or vapour. Molecules are chosen to fill series, and some have never been made.", "series": ["Reductive elimination of H–F from MHF2, in the gas", "Reductive elimination of H–X from RuHX2, in the gas"], "method": {"program": "The DFT code, in Gaussian basis sets, with all electrons and scalar relativity (X2C).", "structures": "Shapes, conformers and spins were searched with the learned potential OrbMol-v2. The lowest few of each spin were then relaxed in PBE0-D3(BJ), which also gave the harmonic vibrations. That used x2c-TZVPPall on C and H, and the energies' basis on other atoms.", "energies": "Single points on those structures, each with a search for lower electronic states, in x2c-TZVPPall (quadruple zeta from K on) with added diffuse functions, and with no counterpoise correction. Open shells are unrestricted, and so is a singlet where that lowers it. Each species has the spin that is lowest in ωB97M-V, which is the main method. ωB97M(2) is a double hybrid. Its second-order term can fail badly for a partly filled d shell, above all in the first row.", "CCSD(T)": "On restricted Hartree–Fock orbitals, in x2c-TZVPPall, plus MP2's change on going to x2c-QZVPPall with added diffuse functions. Hf to Hg instead have cc-pwCVTZ-PP and cc-pwCVQZ-PP, with core potentials. The valence is correlated, with any shells just under it, and the rest is frozen. It isn't extrapolated to a complete basis.", "thermal_terms": "An ideal gas at 1 bar, of rigid rotors with PBE0-D3(BJ)'s unscaled harmonic vibrations. The entropy of modes under about 100 cm⁻¹ is damped by Grimme's formula. Only one conformer counts, so entropies and free energies of floppy molecules are rough. All the methods share these terms, and the spin–orbit shift.", "charges_and_bond_orders": "Intrinsic charges and spin populations come from the DFT code's own form of intrinsic atomic orbitals, and bond orders are Wiberg–Mayer indices in similar orbitals.", "spin_orbit_coupling": "Its shift is that of self-consistent two-component PBE0, in a triple-zeta basis with spin–orbit core potentials on heavy atoms. A light degenerate radical has its first-order lowering instead, and a free F, Cl or Br atom has its hydride's shift plus that lowering (an atom's from the DFT code's built-in PBE atom)."}, "check_against_measurements": "This reaction counts as unchecked, as the check had too few cases like it. On 16 measured enthalpies of reductive elimination (of H2, CH4, SiH4 or a halogen, mostly from groups 13 and 14), ωB97M-V is off by a mean of 11 kJ/mol (3.7%), and passes the marks that were set beforehand.", "check_of_the_search": "Of 139 random reactions that were searched again, with 2.5 times the effort and other random starts, 0 of 263 species and 2 of 32 saddles came out over 4 kJ/mol lower. The largest fall in a barrier was 41 kJ/mol (13%). The reaction enthalpies moved by a mean of 0.1 kJ/mol (0.04%). That leaves out 1 whose repeat hadn't ended.", "doubts": ["RuF has a degenerate ground state, whose spin–orbit lowering (about 17 kJ/mol to first order) is treated only roughly, and may be missed in part or wholly. Every method shares that error."], "products_less_reactants": {"enthalpy_at_298_K_kJ_per_mol": {"ωB97M-V": 172.5, "PBE0-D3(BJ)": 191.7, "r²SCAN-D4": 233.3, "ωB97M(2)": 188.8, "CCSD(T)": 196.5}, "agreement": "The 5 values agree on its sign. They span 61 kJ/mol, or 35% of ωB97M-V's.", "its_parts_kJ_per_mol": {"ωB97M-V electronic energy": 169.1, "spin–orbit shift": -1.9, "PBE0-D3(BJ) zero-point energy": 1.5, "heating to 298 K": 3.8}, "PBE0-D3(BJ)_entropy_at_298_K_J_per_mol_K": 119, "ωB97M-V_Gibbs_energy_at_1_bar_kJ_per_mol": {"298 K": 137, "500 K": 113, "700 K": 88}, "D3(BJ)_dispersion's_part_of_PBE0's_value_kJ_per_mol": 2.5}, "barrier": {"path": "One step, in the reactant's spin, in which a hydrogen moves from the centre to the ligand, which leaves. No other mechanism was searched, and one may be faster.", "search": "It's the lowest found in 16 tries with the learned potential OrbMol-v2, refined in PBE0-D3(BJ). It was followed downhill to both sides in PBE0-D3(BJ) too.", "check_against_measurements": "This reaction counts as unchecked, as the check had too few cases like it. A check on 9 measured activation energies (of β-hydride elimination from alkyls of B, Al and Ga, and of the decay of SiH4, Si2H6 and GeH4) missed its marks, as only 5 gave a saddle in PBE0. With ωB97M-V added for such saddles, 9 of the same cases give one, and ωB97M-V is off by a mean of 10 kJ/mol (6.3%), and most on Si2H6, whose saddle lies under its products. Its changes between like molecules are 83% off, and too few are clear for a verdict.", "notes": ["In enthalpy the saddle lies below the separate products, so parting those takes more than this barrier."], "from_the_separate_reactants_to_the_saddle_without_tunnelling": {"enthalpy_at_298_K_kJ_per_mol": {"ωB97M-V": 142.6, "PBE0-D3(BJ)": 142.5, "r²SCAN-D4": 151.5, "ωB97M(2)": 148.8, "CCSD(T)": 146.5}, "agreement": "The 5 values agree on its sign. They span 9 kJ/mol, or 6% of ωB97M-V's.", "its_parts_kJ_per_mol": {"ωB97M-V electronic energy": 149.9, "spin–orbit shift": -0.4, "PBE0-D3(BJ) zero-point energy": -6.8, "heating to 298 K": 0.0}, "PBE0-D3(BJ)_entropy_at_298_K_J_per_mol_K": 5, "ωB97M-V_Gibbs_energy_at_1_bar_kJ_per_mol": {"298 K": 141, "500 K": 140, "700 K": 140}, "D3(BJ)_dispersion's_part_of_PBE0's_value_kJ_per_mol": 0.1}, "saddle_in_PBE0-D3(BJ)": {"imaginary_wavenumber_cm⁻¹": 896, "breaking": [{"bond": "Ru–H", "length_Å": 1.717, "order": 0.47}, {"bond": "Ru–F", "length_Å": 2.063, "order": 0.38}], "forming": [{"bond": "F–H", "length_Å": 1.157, "order": 0.41}], "moving_hydrogen's_intrinsic_charge_e": 0.29, "centre's_intrinsic_charge_e": 0.79, "atoms_Å": "Ru 0.000 0.000 0.000; H 1.283 0.901 -0.700; F 1.960 0.615 0.193; F -1.761 -0.374 -0.464"}}, "rates": {"method": "Transition-state theory for this one path, with no tunnelling or recrossing. It's capped where the step or its reverse would outrun the collisions of hard spheres 5 Å across. It's the forward rate alone, in the high-pressure limit, so a small molecule at a reactor's pressure can be far slower, and a surface far faster. The rates aren't checked against measurements, and an error of 10 kJ/mol changes one 8-fold at 300 °C. The methods share their entropies, whose error can be tenfold too, and isn't in the spread.", "200 °C": {"log10_of_the_rate_per_s": {"ωB97M-V": -2.8, "PBE0-D3(BJ)": -5.0, "r²SCAN-D4": -9.6, "ωB97M(2)": -4.6, "CCSD(T)": -5.5}, "spread_across_methods_in_powers_of_ten": 6.7, "in_ωB97M-V": {"set_by": "the products' parting", "ΔH_kJ_per_mol": 173, "log10_of_the_prefactor_of_exp(−ΔH/RT)_per_s": 16.2}}, "300 °C": {"log10_of_the_rate_per_s": {"ωB97M-V": 0.3, "PBE0-D3(BJ)": -1.3, "r²SCAN-D4": -5.1, "ωB97M(2)": -1.0, "CCSD(T)": -1.7}, "spread_across_methods_in_powers_of_ten": 5.4, "in_ωB97M-V": {"set_by": "the saddle", "ΔH_kJ_per_mol": 141, "log10_of_the_prefactor_of_exp(−ΔH/RT)_per_s": 13.2}}, "400 °C": {"log10_of_the_rate_per_s": {"ωB97M-V": 2.3, "PBE0-D3(BJ)": 1.3, "r²SCAN-D4": -2.0, "ωB97M(2)": 1.5, "CCSD(T)": 0.9}, "spread_across_methods_in_powers_of_ten": 4.2, "in_ωB97M-V": {"set_by": "the saddle", "ΔH_kJ_per_mol": 141, "log10_of_the_prefactor_of_exp(−ΔH/RT)_per_s": 13.2}}}, "species": [{"species": "RuHF2", "name": "difluorohydridoruthenium", "formula": "HF2Ru", "spin": "quartet", "⟨S²⟩_in_ωB97M-V": 3.762, "spins_tried": ["doublet", "quartet", "sextet"], "electronic_energies_of_other_low_spins_over_this_one_kJ_per_mol": {"broken-symmetry doublet (a mixture of spins, with ⟨S²⟩ = 1.67 in ωB97M-V)": {"ωB97M-V": 59.1, "PBE0-D3(BJ)": 62.0, "r²SCAN-D4": 55.4, "ωB97M(2)": 62.3}}, "starts_relaxed": {"by the learned potential": 42, "by DFT, until clearly higher": 15}, "in_PBE0-D3(BJ)": {"bonds_to_the_centre": [{"ligand": "H", "count": 1, "distances_Å": {"Ru–H": 1.562}, "bond_order": 0.92, "relaxed_force_constant_N_per_m": 270, "ligand's_intrinsic_charge_e": -0.04}, {"ligand": "F", "count": 2, "distances_Å": {"Ru–F": 1.85}, "bond_order": 0.68, "relaxed_force_constant_N_per_m": 426, "ligand's_intrinsic_charge_e": -0.55}], "angles_degrees": {"F–Ru–F": [169], "F–Ru–H": [95]}, "centre's_charge_e": {"intrinsic": 1.14, "Bader": 1.33}, "centre's_intrinsic_spin_population": 2.72, "dipole_moment_D": 0.56, "highest_filled_level_eV": -8.23, "orbital_gap_eV": 4.41, "zero_point_energy_kJ_per_mol": 26.6, "entropy_at_298_K_J_per_mol_K": 295, "strongest_harmonic_infrared_bands_[cm⁻¹,km/mol]": [[178, 44], [593, 8], [647, 7], [701, 255], [2147, 22]], "atoms_Å": "Ru 0.000 0.000 0.000; H 0.323 0.925 -1.217; F 1.659 0.182 0.800; F -1.730 -0.386 -0.531"}}, {"species": "RuF", "name": "ruthenium monofluoride", "formula": "FRu", "spin": "quartet", "⟨S²⟩_in_ωB97M-V": 3.756, "spins_tried": ["doublet", "quartet", "sextet"], "electronic_energies_of_other_low_spins_over_this_one_kJ_per_mol": {"sextet": {"ωB97M-V": 54.6, "PBE0-D3(BJ)": 28.4, "r²SCAN-D4": 16.1, "ωB97M(2)": 25.6}, "broken-symmetry doublet (a mixture of spins, with ⟨S²⟩ = 1.69 in ωB97M-V)": {"ωB97M-V": 57.1, "PBE0-D3(BJ)": 59.4, "r²SCAN-D4": 55.8, "ωB97M(2)": 59.9}}, "starts_relaxed": {"by the learned potential": 30, "by DFT, until clearly higher": 3}, "in_PBE0-D3(BJ)": {"bonds_to_the_centre": [{"ligand": "F", "count": 1, "distances_Å": {"Ru–F": 1.903}, "bond_order": 0.7, "relaxed_force_constant_N_per_m": 284, "ligand's_intrinsic_charge_e": -0.62}], "centre's_charge_e": {"intrinsic": 0.62, "Bader": 0.67}, "centre's_intrinsic_spin_population": 2.91, "dipole_moment_D": 4.41, "highest_filled_level_eV": -5.81, "orbital_gap_eV": 3.05, "zero_point_energy_kJ_per_mol": 3.3, "entropy_at_298_K_J_per_mol_K": 240, "strongest_harmonic_infrared_bands_[cm⁻¹,km/mol]": [[549, 111]], "atoms_Å": "Ru 0.000 0.000 0.000; F 0.128 0.550 1.817"}}, {"species": "HF", "name": "hydrogen fluoride", "formula": "HF", "smiles": "F", "spin": "singlet"}], "run_times": ["search over shapes, conformers and spins, with the learned potential OrbMol-v2, 3 runs (2 to 4 atoms): 9 to 33 s each on 4 vCPUs (AMD EPYC).", "PBE0-D3(BJ) relaxations and vibrations, in the DFT code, 3 runs (2 to 4 atoms): 4 to 797 s each on 4 vCPUs (AMD EPYC).", "single points in four functionals, with PBE0's charges and bond orders, in the DFT code, 7 runs (2 to 4 atoms): 9 to 103 s each on 4 vCPUs (AMD EPYC).", "PBE0 single points without and with spin–orbit coupling, in the DFT code, 4 runs (2 to 4 atoms): 3 to 28 s each on 4 vCPUs (AMD EPYC).", "CCSD(T) in a triple-zeta basis, and MP2 in a quadruple-zeta one, in the DFT code, 2 runs (4 atoms): 33 to 84 s each on 8 vCPUs (AMD EPYC).", "CCSD(T) in a triple-zeta basis, and MP2 in a quadruple-zeta one, in the DFT code, 2 runs (2 atoms): 3 to 66 s each on 4 vCPUs (AMD EPYC).", "search for the saddle point, with the learned potential OrbMol-v2 (4 atoms): 49 s on 4 vCPUs (AMD EPYC).", "PBE0-D3(BJ) saddle search and vibrations, in the DFT code (4 atoms): 279 s on 4 vCPUs (AMD EPYC)."]}